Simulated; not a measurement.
{"formula": "TlCdAsCl6", "space_group": "P312", "property": "refractive index and optical absorption", "method": {"name": "r²SCAN+rVV10 by independent particles, moved to HSE06's gap, without excitons, local fields, phonons or spin–orbit coupling", "program": "dft", "known_error": "In our tests on 54 crystals with direct gaps over 1.2 eV, it missed the refractive index measured below the gap by 3% on average, while Abbe numbers were about a quarter too high, and absorption near the edge was often only half the measured."}, "notes": ["If p, d or f levels of Tl form a band edge, spin–orbit coupling mixes them, which can shrink the spread between polarisations.", "The onsets share the error of HSE06's gap. In our tests on 150 semiconductors to which it gave 1 to 4 eV, HSE06 missed the measured gap by 0.3 eV on average, and was up to about 1 eV too narrow in ionic ones.", "In our tests on five halides of Tl or Pb, HSE06's gap with the coupling was 0.4 to 1.0 eV narrower than the measured one.", "The remaining notes are on the crystal's structure and ground state.", "Without spin–orbit coupling, the gap in r²SCAN+rVV10 of a halide of Tl or Pb is typically about 10% too narrow.", "With spin–orbit coupling a gap in r²SCAN+rVV10 is usually too narrow, so it needn't be nearer the real one than the gap without."], "caution": "Some of these results are doubtful; see the notes after them.", "structure": {"cell": {"a": 6.649, "c": 6.823}, "sites": [["Tl", "1a", 0, 0, 0], ["Cd", "1d", "1/3", "2/3", 0.5], ["As", "1f", "2/3", "1/3", 0.5], ["Cl", "6l", 0.3775, 0.0136, 0.7156]], "relaxed_in": "r²SCAN+rVV10", "starting_structure": "a calculated one from the Alexandria database"}, "values": {"refractive_index_at_long_wavelengths": 2.04, "electronic_permittivity": 4.15, "refractive_index_at_589_nm": 2.13, "refractive_index_at_589_nm_by_polarisation": {"across c": 2.12, "along c": 2.14}, "birefringence_at_long_wavelengths": 0.013, "birefringence_at_589_nm": 0.017, "abbe_number": 15, "onset_of_direct_absorption_at_1_per_μm_eV": 3.94, "onset_above_band_gap_eV": 0.3, "onset_of_direct_absorption_at_10_per_μm_eV": 4.08, "direct_absorption_at_589_nm_per_μm": 0, "efficiency_of_an_ideal_solar_cell_0.5_μm_thick_by_direct_absorption_percent": 0.0}, "ground_state": {"method": "r²SCAN+rVV10", "program": "dft", "energy_above_hull_meV_per_atom": 79, "magnetic_order": "none"}, "notes_on_the_results": {"notes": ["Every transition is moved up by 0.54 eV, which makes the least direct gap 3.92 eV, as in HSE06. The band gap in HSE06 is 3.64 eV, and without phonons nothing is absorbed between the two.", "The transition across r²SCAN+rVV10's least direct gap, at Γ, is allowed: its Kane energy 2|p|²/m is 1.63 eV, as a mean over polarisations (0.00 across c and 4.9 along c).", "Some polarisation reaches 1 per μm at 3.92 eV, and at 4.00 eV all of them do, a spread of 0.09 eV. By axis, it is first reached at 4.00 eV across c and 3.92 eV along c.", "Up to 11 eV, the mean ε₂, smoothed by 0.1 eV, has peaks of 6.8 at 4.6 eV, 7.4 at 6.5 eV and 3.5 at 8.0 eV.", "Spin–orbit coupling, which is left out, narrows the least direct gap by 0.08 eV, and may move the onsets by as much."]}, "run_times": {"this_property": ["HSE06 single point with band energies (9 atoms, 3×3×3 k-mesh, bands at 6 k-points): 33 s on 16 vCPUs (Intel Xeon).", "r²SCAN+rVV10 single point with independent-particle optics (9 atoms, 81 k-points, 92 bands, k·p interpolation between the k-points): 57 s on 4 vCPUs (Intel Xeon).", "r²SCAN+rVV10 single point with independent-particle optics (9 atoms, 81 k-points, 1 k-point for the optics, 20 empty bands): 37 s on 4 vCPUs (Intel Xeon).", "Together these used 15 vCPU-minutes."]}}